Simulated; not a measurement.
{"film": "amorphous In–Zn oxide (In:Zn = 1:1)", "defect": "one H in an oxygen vacancy", "method": "Plane-wave PAW DFT in VASP 6.6.1, with the potentials In_d, Ga_d_GW, Zn, O and H, at 450 eV, in a periodic amorphous cell of about 72 metal atoms, made self-consistent at the one k-point (¼, ¼, ¼). Each run begins with a rough one in PBEsol, which in a charged cell gives a BRMIX warning, as it starts from neutral atoms. Every run is a single point at a structure that r²SCAN relaxed in our DFT code, in a cell that a learned potential had quenched. A defect's structure is a minimum from a search about one site. It needn't be the lowest there, nor its charge the stable one. The cell has one defect for about 100 O, and a uniform background cancels any charge. Its O are matched to the perfect film's by the least movement, which also names any vacant site, and a distance from the defect is from the nearest of that site and its H. r²SCAN and LAK are meta-GGAs, and HSE06 is a screened hybrid. A quadrupole coupling, as NMR sees it, is C_Q = eQV_zz/h, where V_zz is the largest principal value in size of the electric field gradient at the nucleus, with the atoms at rest and no spin. η is that tensor's asymmetry, from 0 to 1, and near 1 the sign of C_Q means little. Q is 2.85783 for ²H, −25.58 for ¹⁷O, 772 for ¹¹⁵In, 107 for ⁷¹Ga and 122 for ⁶⁷Zn, in mb (Pyykkö, Mol. Phys. 116, 1328, 2018), the last good to 8%. The cores are frozen, so their polarisation is left out. The atoms described are any H, any hydroxyl's O, the nearest metal to any H on metal and, where electrons are trapped, the nearby metal or pair of metals whose spheres gain most s electrons in r²SCAN. Beside an H, those must also match the metals that hold the electrons in our DFT code. If that leaves no O or no metal, the most changed one is added, which is that within 4 Å whose 1s level the defect moves most, up or down. In, Ga and Zn count as bonded to O within 2.65, 2.35 and 2.5 Å, and to H within 2.45, 2.2 and 2.25, and H to O within 1.3.", "film's_making": "The film is modelled by 7 cubic, periodic and stoichiometric cells of 162 atoms, with no surface and no hydrogen of their own. A learned potential cooled each from a melt, at 10 K/ps from 1,900 to 700 K, at no pressure. 5 more of this film's cells were dropped for beginning to crystallise. r²SCAN relaxed the cells to zero pressure, though a cube keeps a shear stress of about 1 GPa, and aged them: it put a vacancy (neutral, and +2) or a proton at each O, or a hydride beside each metal atom, relaxed, undid that and relaxed again, and kept any form that was over 0.04 eV lower with no O–O or metal–metal bond. A wider search can still find lower ones. A sputtered or ALD film isn't made so, and its structure may differ.", "known_errors": "Against PySCF's r²SCAN with all electrons in 11 small molecules, the gradients at In, Ga and Zn were on average 10 to 12% too small with the usual potentials, and 2 to 4% with semicore ones, which free the next s and p shells. With either they were about 4% too small at O, and 3% too large at H. In four cells of amorphous InGaZnO₄, semicore potentials raised In's by 10%, Ga's by 9% and Zn's by 4%. No value here is corrected for that. In five defects' cells with the usual potentials, a cutoff of 600 eV or four k-points moved an element's in r²SCAN by under 1% on average. No larger cell was tried, and no second code has repeated a film.", "lab_check": "Against seven measured couplings of Zn, Ga and O in crystalline oxides and hydroxides, r²SCAN's median miss was 20%, which misses our bar of 15%, LAK's 20% and HSE06's 18%. r²SCAN's were 20 to 26% too small at three Ga, 43% at the one Zn, and up to 17% too large at three O. With semicore potentials, which we tried afterwards, its median miss was 18%. We found none at In or H, or in a film.", "series": "Quadrupole couplings: single H atoms in oxygen vacancies in amorphous In–Zn oxide (In:Zn = 1:1)", "cell": {"name": "cell 3, site 139", "atoms_with_no_defect": "In36 Zn36 O90", "side_Å": 12.68, "film's_density_g/cm³": 6.32}, "charge": "−1", "hydrogen_is": "H on metal", "metals_about_the_vacant_site_in_the_perfect_film": "In3Zn", "atoms_within_4_Å_of_the_defect_or_described_below,_by_their_numbers_in_this_cell,_xyz_in_Å": "the vacant site: 3.85 -0.03 2.50; H 161: 0.00 0.00 0.00; In 2: 2.94 0.45 1.16; Zn 37: -0.67 1.13 1.28; In 7: 0.80 -1.78 -0.07; In 35: 0.54 1.25 -1.47; In 29: 3.57 -0.26 4.78; O 109: 1.05 0.35 2.09; O 111: 0.93 -0.78 -2.04; O 136: -1.39 1.89 -0.63; In 30: 3.14 -2.36 2.19; In 1: 4.69 2.28 2.42; O 73: -1.35 -2.29 -0.47; O 104: 4.49 1.67 4.50; O 95: -1.96 -0.18 1.97; O 154: 5.37 -2.41 2.18; Zn 61: -2.61 -1.12 0.42; O 78: 2.97 -1.58 0.19; Zn 71: -0.87 -1.69 -2.28; O 150: 2.45 1.66 -0.54; O 96: 2.97 -2.29 4.30; O 145: 2.65 2.73 2.06; Zn 45: -0.32 -1.08 2.91; O 97: 0.91 -2.37 1.95; O 148: 5.70 -0.82 4.99; O 160: 1.94 1.03 4.88; O 149: 5.71 0.07 -0.31; O 72: -2.01 -0.24 -2.76; Zn 39: 1.25 2.09 3.32; O 127: -5.91 1.84 2.06; Zn 67: -6.06 -1.85 3.67; O 134: -0.65 2.18 2.93; In 23: -3.22 1.14 -1.57; Zn 54: 6.30 1.16 5.10; In 24: -5.87 -1.55 0.63; O 79: 0.67 1.43 -3.58; O 86: 1.26 -3.54 -1.12; O 88: 0.86 3.46 -1.66", "about_this_form": ["A wider search in r²SCAN has since found a lower form at this site and charge.", "In r²SCAN this form's highest filled level lies over the conduction edge or within 0.3 eV of it, so in a larger cell the band may take its electrons.", "Its H is bonded as at charge +1, and metals nearby trap the two further electrons. Except in Ga-rich films with no In, such forms nearly always lie over their site's form at +1 in HSE06, even with the Fermi level at the conduction edge."], "nuclei": [{"nucleus": "²H of atom 161", "is": "an H on metal", "neighbours_(and_how_many_O_each_metal_has)": "Zn at 1.83 Å (4 O), In at 1.95 Å (5 O), In at 2.00 Å (5 O); nearest O at 2.36 and 2.37 Å", "C_Q_MHz": {"r²SCAN": -0.039, "LAK": -0.041, "HSE06": -0.041}, "η": {"r²SCAN": 0.67, "LAK": 0.66, "HSE06": 0.69}}, {"nucleus": "¹⁷O of atom 109", "is": "the most changed O within 4 Å", "neighbours_(and_how_many_O_each_metal_has)": "Zn at 2.05 Å (4 O), In at 2.11 Å (4 O), Zn at 2.14 Å (5 O), Zn at 2.14 Å (5 O)", "from_the_defect_Å": 2.36, "in_the_perfect_film": "Zn at 1.97 Å (4 O), In at 2.17 Å (6 O), In at 2.17 Å (6 O), In at 2.22 Å (5 O)", "moved_from_there_Å": 1.61, "in_the_perfect_film_in_r²SCAN": {"C_Q_MHz": -1.88, "η": 0.53}, "C_Q_MHz": {"r²SCAN": -3.38, "LAK": -3.12, "HSE06": -3.43}, "η": {"r²SCAN": 0.71, "LAK": 0.75, "HSE06": 0.66}}, {"nucleus": "⁶⁷Zn of atom 37", "is": "the nearest metal to an H on metal", "neighbours": "O at 1.95, 1.96, 2.05 and 2.18 Å; H at 1.83 Å; nearest metal Zn at 2.76 Å", "from_the_defect_Å": 1.83, "in_the_perfect_film": "O at 1.93, 1.96, 1.97 and 2.07 Å; nearest metal Zn at 2.82 Å", "moved_from_there_Å": 0.2, "in_the_perfect_film_in_r²SCAN": {"C_Q_MHz": 15.4, "η": 0.86}, "C_Q_MHz": {"r²SCAN": -11.1, "LAK": -11.5, "HSE06": -11.5}, "η": {"r²SCAN": 0.81, "LAK": 0.81, "HSE06": 0.8}}, {"nucleus": "¹¹⁵In of atom 2", "is": "a metal with a share of the trapped electrons", "neighbours": "O at 2.11, 2.14, 2.26 and 2.46 Å; nearest metal In at 2.83 Å", "from_the_defect_Å": 1.69, "in_the_perfect_film": "O at 2.08, 2.10, 2.13, 2.22 and 2.33 Å; nearest metal In at 3.06 Å", "moved_from_there_Å": 0.55, "s_electrons_gained_in_r²SCAN": 0.16, "in_the_perfect_film_in_r²SCAN": {"C_Q_MHz": -285, "η": 0.97}, "C_Q_MHz": {"r²SCAN": -147, "LAK": -168, "HSE06": -172}, "η": {"r²SCAN": 0.77, "LAK": 0.67, "HSE06": 0.67}}], "other_atoms_within_4_Å": {"columns": "the atom (and its neighbours), its distance from the defect in Å, C_Q in MHz in the perfect film in r²SCAN, the same here in r²SCAN, LAK and HSE06, and η here in r²SCAN", "rows": ["In 7 (5 O and 1 H, was 6 O) 1.95 -121 111 111 116 0.54", "In 35 (5 O and 1 H, was 6 O) 2.00 155 124 122 130 0.38", "In 29 (5 O, was 6 O) 2.31 -121 259 254 273 0.52", "O 111 (In3Zn) 2.37 -3.02 -2.63 -2.49 -2.81 0.75", "O 136 (In3Zn) 2.43 1.24 -1.40 -1.32 -1.48 0.37", "In 30 (5 O, was 6 O) 2.46 -161 -163 -161 -173 0.54", "In 1 (5 O) 2.46 137 156 157 164 0.91", "O 73 (In2Zn2) 2.70 -1.75 -1.66 -1.53 -1.85 0.58", "O 104 (In2Zn2) 2.70 2.67 -1.99 -1.92 -2.13 0.67", "O 95 (InZn3) 2.78 -1.49 -1.73 -1.63 -1.87 0.47", "O 154 (In2Zn2) 2.85 1.88 -1.43 -1.32 -1.64 0.85", "Zn 61 (4 O) 2.87 29.0 29.0 29.5 29.4 0.36", "O 78 (In3Zn) 2.92 -2.97 -2.68 -2.57 2.66 0.98", "Zn 71 (4 O) 2.97 15.9 15.5 15.7 -15.9 1.00", "O 150 (In4) 3.01 1.77 1.71 1.56 1.79 0.64", "O 96 (In2Zn2) 3.02 5.70 6.49 5.97 6.77 0.34", "O 145 (In3Zn) 3.03 3.10 4.10 3.87 4.33 0.70", "Zn 45 (5 O, was 4 O) 3.12 -17.1 -18.5 -18.8 -19.0 0.55", "O 97 (In2Zn2) 3.20 1.70 -1.82 -1.76 -1.93 0.97", "O 148 (In2Zn2) 3.21 -1.60 1.28 -1.21 1.41 0.97", "O 160 (InZn3) 3.23 3.11 3.16 2.97 3.30 0.50", "O 149 (In2Zn) 3.37 2.21 3.94 3.71 4.19 0.48", "O 72 (In3Zn) 3.42 -1.45 -1.43 -1.38 -1.47 0.77", "Zn 39 (5 O, was 4 O) 3.45 11.1 -8.5 -8.7 -8.9 0.68", "O 127 (In3Zn) 3.49 -2.83 -2.54 -2.36 -2.70 0.86", "Zn 67 (4 O) 3.52 24.2 24.5 25.1 24.8 0.71", "O 134 (Zn4) 3.71 2.59 2.25 2.18 2.31 0.96", "In 23 (6 O) 3.76 220 235 234 248 0.50", "Zn 54 (4 O) 3.76 21.0 25.6 26.1 26.0 0.51", "In 24 (6 O) 3.81 -218 230 228 240 0.85", "O 79 (In4) 3.91 -2.17 -2.31 -2.21 -2.41 0.55", "O 86 (InZn3) 3.92 2.38 -2.48 -2.38 -2.58 0.93", "O 88 (In4) 3.93 -1.95 -1.39 -1.28 -1.50 0.06"]}, "run_times": ["r²SCAN ground state, with core levels and field gradients, in VASP, 2 runs (162 atoms): 516 to 647 s each on 16 vCPUs (AMD EPYC, Intel Xeon).", "LAK ground state, with core levels and field gradients, in VASP (162 atoms): 594 s on 16 vCPUs (AMD EPYC).", "HSE06 ground state, with core levels and field gradients, in VASP (162 atoms): 1,877 s on 16 vCPUs (Intel Xeon)."]}